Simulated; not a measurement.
{"formula": "AuSn4", "space_group": "Ccce", "property": "core-level shift in X-ray photoemission", "of": {"line": "Sn 3d", "reference": "white tin, in space group 141"}, "method": {"name": "r²SCAN without spin–orbit coupling, with a core electron lifted to the Fermi level on one atom in a supercell of 40 atoms, and the valence electrons relaxed (ΔSCF). Our own script subtracts the reference crystal's result", "program": "VASP 6.6.1", "known_error": "In our tests on 43 lines of metals it missed the measured shifts by 0.3 eV on average, and Pd's and Pt's in intermetallics were about 0.6 too high."}, "notes": ["A positive shift is a higher binding energy than the reference's. The initial-state part is from the level's depth in the ground state, and the screening part is positive where the hole is screened less well than in the reference. Satellites, vibrations and surfaces are left out.", "The level's depth is from the crystal's own cell, and the screening part from two runs of the supercell with the same settings, with the hole and without. There the hole's atom is a species of its own, and the others may have softer PAW files.", "The reference was calculated at its measured structure.", "The remaining notes are on the crystal's structure and ground state.", "r²SCAN puts grey tin, the reference for Sn, about 0.1 eV per atom too far below white tin, the metal (against the real difference in Mehl et al., arXiv:2010.07168). So a metal's formation energy can be about 0.1 eV too high for each Sn atom, as our fit to measured intermetallics also finds, with a wide scatter. That changes its energy above the hull only where elemental Sn is a competing phase."], "structure": {"origin_choice": 2, "cell": {"a": 6.577, "b": 11.853, "c": 6.538}, "sites": [["Au", "4a", 0, 0.25, 0.25], ["Sn", "16i", 0.1647, 0.1194, 0.5852]], "relaxed_in": "r²SCAN", "starting_structure": "a measured one from the Crystallography Open Database"}, "values": {"binding_energy_from_the_fermi_level_eV": 485.12, "binding_energy_shift_eV": 0.22, "initial_state_part_eV": 0.16, "screening_part_eV": 0.06, "counted_from": "the Fermi level", "reference_counted_from": "the Fermi level"}, "ground_state": {"method": "r²SCAN", "program": "our DFT code", "energy_above_hull_meV_per_atom": 85, "magnetic_order": "none"}, "notes_on_the_results": {"notes": ["The remaining notes are on the crystal's structure and ground state.", "The crystal's relaxation began in space group Aea2 with 10 atoms in the primitive cell, and ended within 0.03 Å of the higher symmetry of space group Ccce."]}, "run_times": {"this_property": ["VASP, r²SCAN ground state with its core levels, 2 runs: 51 s (2 atoms, 4,320 k-points) and 5.0 min (10 atoms, 360 k-points) on 16 vCPUs.", "VASP, r²SCAN ΔSCF core-level binding energy from a ground state and a core-hole run, 2 runs: 2.8 min (32 atoms, 3×3×3 k-mesh) and 9.8 min (40 atoms, 32 k-points) on 16 vCPUs.", "Together these used 4.9 vCPU-hours.", "Its runs, timed or not, include those on its reference."]}}